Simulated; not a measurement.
{"formula": "Ag2CdTiS4", "space_group": "I-42m", "property": "relaxed structure and formation energy", "method": {"name": "r²SCAN", "program": "dft", "known_error": "On compounds other than oxides and halides in our tests, it missed measured formation enthalpies by 0.06 eV per atom and volumes by 1.6% on average. Its competing phases and elements may have used any of our builds. Put on one zero, their energies agreed within 0.13 meV per atom in nine of ten, but about one magnetic run in fifty ended in another state."}, "notes": ["A learned potential took the relaxation's first steps, and DFT finished it. No distortion of lower symmetry was looked for, except any that an order of spins or orbitals brings, so the crystal may be unstable against one.", "The hull is built from a list of measured and predicted phases of these elements, in the same method. Most of those were relaxed by a learned potential and then loosely by DFT, which in a few left the potential's cell as it was.", "In our tests the cohesive energies of 22 transition metals missed by 0.4 eV per atom on average, and a compound carries its elements' errors in proportion.", "Our list of phases has no other structure of this formula, so none was compared.", "r²SCAN puts Cu's and Ag's filled d levels too high, so such a compound's gap is typically 0.6 to 1.1 eV too narrow, and can close."], "values": {"formation_energy_eV_per_atom": -0.784, "energy_above_hull_meV_per_atom": 27, "cohesive_energy_eV_per_atom": 3.7, "band_gap_eV": 1.05, "gap_is_direct": false, "least_direct_gap_eV": 1.5, "density_g_per_cm3": 4.49, "volume_Å3_per_atom": 23.3, "magnetic_order": "none", "dimensions_of_bonding": 3, "is_polar": false, "nearest_neighbours_Å": {"Ti–S": 2.28, "Ag–S": 2.54, "Cd–S": 2.56}, "neighbours": {"Ag": "4 S at 2.54 Å [AgS₄ tetrahedron, angles 105 to 112°]", "Cd": "4 S at 2.56 Å [CdS₄ tetrahedron, angles 106 to 117°]", "Ti": "4 S at 2.28 Å [TiS₄ tetrahedron]", "S": "1 Ti at 2.28 Å, 2 Ag at 2.54 Å and 1 Cd at 2.56 Å"}, "lowest_mixture_of_other_formulas": [{"formula": "Ag2S", "space_group": "Cmcm", "share_of_atoms": 0.375, "formation_energy_eV_per_atom": -0.125, "structure_is_from": "the Materials Project"}, {"formula": "TiS2", "space_group": "P-3m1", "share_of_atoms": 0.375, "formation_energy_eV_per_atom": -1.498, "structure_is_from": "the Materials Project"}, {"formula": "CdS", "space_group": "P6_3mc", "share_of_atoms": 0.25, "formation_energy_eV_per_atom": -0.81, "structure_is_from": "the Materials Project"}], "energy_above_that_mixture_meV_per_atom": 27}, "structure": {"cell": {"a": 5.69, "c": 11.516}, "sites": [["Ag", "4d", 0, 0.5, 0.25], ["Cd", "2a", 0, 0, 0], ["Ti", "2b", 0, 0, 0.5], ["S", "8i", 0.2296, 0.2296, 0.3837]], "relaxed_in": "r²SCAN", "before_relaxation": {"source": "a calculated one from the Alexandria database", "space_group": "I-42m", "cell": {"a": 5.735, "c": 11.563}, "sites": [["Ag", "4d", 0, 0.5, 0.25], ["Cd", "2a", 0, 0, 0], ["Ti", "2b", 0, 0, 0.5], ["S", "8i", 0.2289, 0.2289, 0.3835]]}}, "notes_on_the_results": {"notes": ["Through its 4 S, Ag shares corners with 4 Ag (Ag–S–Ag 105°), 4 Cd and 4 Ti. Through its 4 S, Cd shares corners with 8 Ag and 4 Ti. Through its 4 S, Ti shares corners with 8 Ag and 4 Cd.", "The formation energy is relative to fcc Ag, hcp Cd, ω-Ti (lower in r²SCAN than its usual form) and orthorhombic S₈.", "No moments survive from a start with parallel spins.", "The band gap is indirect, from the zone-boundary point k = (0.5, 0.5, 0) to Γ. The least direct gap lies at the zone-boundary point k = (0, 0, 1). Here k is in the reciprocal axes of the conventional cell."]}, "run_times": {"relaxation_and_ground_state": ["The learned potential PET-MAD, first guess at the structure, which DFT may not use (8 atoms): 10 s on 4 vCPUs (Intel Xeon).", "r²SCAN single point, 2 runs (8 atoms): 16 s (75 k-points, spin-polarised) and 17 s (200 k-points) on 4 vCPUs (Intel Xeon).", "r²SCAN relaxation (8 atoms, 75 k-points, 5 steps): 21 s on 4 vCPUs (Intel Xeon).", "r²SCAN single point with band energies, 2 runs (8 atoms, 75 k-points): 15 s (bands at 23 k-points) and 21 s (bands at 39 k-points) on 4 vCPUs (Intel Xeon).", "Together these used 6.7 vCPU-minutes."]}}